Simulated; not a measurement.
{"formula": "Sr2AlNbO6", "space_group": "Fm-3m", "property": "point defect", "of": {"defect": "V on Nb's site"}, "method": {"name": "HSE06 supercell at one k-point, with the atoms held where r²SCAN left them after a search in PBEsol, and corrected for its size", "program": "VASP 6.6.1, with our DFT code for the band gap and the permittivities, and pydefect 0.10.1 for the correction", "known_error": "Twelve levels of V to Ni in five semiconductors, none an oxide or halide, lay 0.2 eV too near the valence band on average and up to 0.75; it binds localised holes less deeply than our study in r²SCAN, by up to 2 eV in the widest gaps."}, "notes": ["Where V has a partly filled d or f shell, its levels are less sure, since its structures and spins come from semilocal functionals, and a hybrid too can misplace such a shell.", "An electron that might trap itself beside it wasn't sought. This V has no valence electron left to give once the defect's charge is 0, so at +2 the further holes are on the host's atoms. Only the nearest neighbours are listed, so longer bonds may be left out.", "The remaining notes are on the crystal's structure and ground state.", "In a wide-gap oxide of Ti, V, Nb, Ta, Mo or W, the gap in r²SCAN is typically 0 to 15% below the measured edge of absorption, by our tests."], "caution": "Some of these results are doubtful; see the notes after them.", "structure": {"cell": {"a": 7.788}, "sites": [["Sr", "8c", 0.25, 0.25, 0.25], ["Al", "4a", 0, 0, 0], ["Nb", "4b", 0.5, 0.5, 0.5], ["O", "24e", 0.2455, 0, 0]], "relaxed_in": "r²SCAN", "starting_structure": "a calculated one from the Materials Cloud three-dimensional crystals database, as copied in the data set Massive Atomic Diversity"}, "values": {"host_band_gap_eV": 4.51, "stable_charges": [2, 0, -1, -2], "transition_levels": [{"charges": "+2/0", "above_valence_band_eV": 0.51, "below_conduction_band_eV": 4.0}, {"charges": "0/-1", "above_valence_band_eV": 2.11, "below_conduction_band_eV": 2.4}, {"charges": "-1/-2", "above_valence_band_eV": 3.18, "below_conduction_band_eV": 1.33}]}, "ground_state": {"method": "r²SCAN", "program": "our DFT code", "energy_above_hull_meV_per_atom": 0, "magnetic_order": "none"}, "notes_on_the_results": {"notes": ["Charges from +2 to −4 were calculated, in a supercell of 60 atoms whose images lie 9.5 Å apart. There, at one mean-value k-point, away from Γ, VASP relaxed 32 defect structures with PBEsol, and then, with r²SCAN, the best at each charge that the defect held. A relaxation stops, often at its first step in the second functional, once it is predicted to gain under 4 meV more in the first or 8 meV in the second, and that gain is counted. One that runs out of steps may have up to 50 meV left. The size correction (after Kumagai and Oba) uses a static permittivity of 26.", "VASP then ran HSE06 on seven of the defect's structures and on the perfect cell, with the atoms held. Those are the states that were stable in r²SCAN or might become so, with any other spin that lay lowest in PBEsol but that neither of the two could hold, and the hybrid hasn't tested any other charge. The valence-band top is the perfect cell's highest level, moved by r²SCAN's step from its k-point to the true top, and the gap of 4.5 eV is HSE06's by our DFT code.", "As the Fermi level rises through the gap, the defect's charge goes from +2 to 0, then −1, then −2. (+2/0) lies 0.51 eV above the valence-band top and 4.00 eV below the conduction-band bottom. It takes more than one electron at once (negative U), and there the charge +1 lies 0.11 eV higher. (0/−1) lies 2.11 eV above the valence-band top and 2.40 eV below the conduction-band bottom. (−1/−2) lies 3.18 eV above the valence-band top and 1.33 eV below the conduction-band bottom.", "Counting from the valence-band top, the study from r²SCAN's energies, in the same gap, has (+2/+1) unsettled at 0.15 eV; (+1/0) at 0.60 eV; (0/−1) at 2.75 eV; (−1/−2) at 3.59 eV. That study's energy at a charge of +1 isn't plain r²SCAN's, whose self-interaction tends to spread a carrier. The trapped hole's energy is taken from its orbital, as calculated in the same structure without that carrier.", "At a charge of 0, it has 6 O at 1.91 Å, where Nb had 6 O at 1.98 Å. At a charge of −1, with one unpaired electron and 90% of the atoms' spin on one V, it has 6 O at 1.91 to 1.98 Å, where Nb had 6 O at 1.98 Å. At a charge of −2, with two unpaired electrons and 97% of the atoms' spin on one V, it has 6 O at 2.02 Å, where Nb had 6 O at 1.98 Å. At a charge of +2, it has 6 O at 1.75 to 1.97 Å, where Nb had 6 O at 1.98 Å, and lies 0.3 Å off the site, and two O have formed a bond of 1.52 Å.", "In HSE06 some of the charge is in a band at a charge of −3 and −4, so those are left out.", "At a charge of +2, HSE06 leaves a force of 0.7 eV/Å, net of any in the perfect cell, on an atom, so that state might gain up to some tenths of an eV by relaxing. With self-interaction taken out, the study in r²SCAN traps a hole 0.60 eV from the valence-band top, at a charge of +1. Methods can differ by half an eV or more on such a carrier, even on one structure.", "These further numbers aren't settled. States at a charge of −3 and −4 aren't counted, since some of the charge is in a band. If they are counted, then by HSE06's own states, at +2, +1, 0, −1, −2, −3 and −4, (−2/−3) lies 0.21 eV below the conduction-band bottom, and (−3/−4) lies 0.16 eV below the conduction-band bottom. The energy of so spread an electron depends on the cell. At its one k-point, the perfect crystal's lowest empty level lies 0.05 eV above the conduction-band bottom, and the electron gains up to 0.18 eV by exchange with itself.", "In the study in r²SCAN, but for the move of the valence-band top to HSE06's, the last hole at a charge of +2 is bound hardly more deeply, if at all, than one that traps itself in the perfect crystal, which gains perhaps 0.22 eV with its self-interaction avoided. So it may belong or pass to the host, and that charge may not be stable. In such a compound of Nb, HSE06's gap may be too wide as well as too narrow, and the levels' depths err with it."]}, "run_times": {"this_property": ["Our DFT code, r²SCAN single point (10 atoms, 4×4×4 k-mesh): 4 s on 4 vCPUs (Intel Xeon 6975P-C).", "Our DFT code, HSE06 single point (10 atoms, 4×4×4 k-mesh): 8 s on 16 vCPUs (Intel Xeon).", "Our DFT code, r²SCAN single point with band energies (10 atoms, 6×6×6 k-mesh, bands at 4 k-points): 6 s on 4 vCPUs (Intel Xeon 6975P-C).", "Our DFT code, r²SCAN DFPT Γ-point phonons, permittivity and Born charges with their ground state (10 atoms, 4×4×4 k-mesh, further k-points of its own for the field's response): 24 s on 4 vCPUs (AMD EPYC).", "pydefect, finite-size charge corrections, 46 runs: 1 to 3 s each on 4 vCPUs (AMD EPYC), summing to 1.8 min.", "Its runs, timed or not, include those on the perfect crystal, and the semilocal search for the defect's structures."]}}